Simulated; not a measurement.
{"property": "XPS core-level shifts at a defect", "host": "rhombohedral LaAlO₃", "formula": "LaAlO3", "space_group": "R-3c", "defect": "F on a site of O", "symbol": "F_O(+1)", "charge": 1, "series": ["Core-level shifts of the host's atoms around a guest on a site of O in rhombohedral LaAlO₃"], "method": "Every value is calculated by DFT, and not measured, in the plane-wave PAW program VASP 6.6.1. The cell has 160 sites, on a lattice from r²SCAN in our DFT code, with one mean-value k-point, a cutoff of 410 eV and the PAW files Al_GW, F, La and O. The start is the lowest state of this charge in an earlier search of many sites, shapes and spins, in r²SCAN and HSE06. Its relaxation is in the meta-GGA r²SCAN, as a closed shell. That state's bonds, charges and core levels are used to choose at most three atoms, within 5.5 Å of the defect. On that structure, r²SCAN, the screened hybrid HSE06 and the GGA PBEsol give each one's binding energy as the difference of two total energies (ΔSCF), without and with a whole core hole. Its electron leaves the cell, the valence electrons relax, and the atoms and the other core electrons are held. The hole has no spin, and there is no spin–orbit coupling. Such an energy holds a constant of the PAW file, so only its shift is given, from a reference in the same supercell. Our own code aligns each cell with the perfect one by its far atoms' core levels, and takes out the potential of a charged defect's images, as Kumagai and Oba's point charges (Phys. Rev. B 89, 195205) in the crystal's calculated static permittivity. Bader charges are from critic2, with the smooth valence density summed in the whole density's basins, so they can differ from all-electron ones. The warm-ups start from neutral atoms' density, which in a charged cell draws a harmless warning from VASP's mixer (BRMIX).", "definitions": "A positive shift is to a higher binding energy. It's that between two peaks of one sample, with one Fermi level, in the limit of few defects. A defect that moves the Fermi level also moves all the peaks together, which isn't counted. A charged defect's own potential is counted, with no screening by free carriers or by a nearby defect of the other sign. The initial-state part is from the Kohn–Sham core level in the ground state, and the screening part is the rest, which is negative where the electrons screen the hole better than at the reference. The final state is the one that an SCF with a closed shell reached, and there are no satellites, widths or intensities. Few atoms lie beside a dilute defect, so a shift doesn't show that its peak could be seen. A small v is a vacancy.", "lab_check": "This method missed its lab check, whose mark was a mean miss of 25%. On 36 shifts of a host's atom with one or two known bonds changed, r²SCAN's mean miss was 0.63 eV, or 56% of the measured shifts' mean size (59% in HSE06 and 52% in PBEsol). Of the 34 that were measured at 0.3 eV or more, it gave 33 the right sign and 1 almost no shift, but it gave the smaller shift of Si–H in silicon the wrong sign. All are lines of O, C, Si, Ge or As, so no metal's line was checked, and none was measured at a lone defect in a bulk crystal. They are of the same bond at a surface, at an interface or in a film, where its strain, screening and charge differ. Our shift was too large in 13 of the 14 where our defect was charged (mostly O–H), and too small in 15 of the 22 where it was neutral. On 6 shifts between two forms of a guest, mostly in heavily doped or implanted samples, r²SCAN's mean miss was 2.55 eV (89%), with every sign right. Most of that miss is from two shifts in SiO₂ between forms of opposite charge, which it made about 2.5 times too large.", "known_error": "In our tests in r²SCAN, a cell about twice as large moved 35 shifts at 16 charged defects by a mean 0.02 eV (1.5% of their mean size) and at most 0.08, and 12 shifts at 6 neutral ones by a mean 0.04 eV (6%) and at most 0.15, at a deep defect in silicon. A cutoff of 600 eV with harder PAW files for the light elements moved 20 shifts by a mean 0.01 eV (0.7%). Like atoms' core levels in the perfect cells differ by up to 0.04 eV, and mostly by under 0.01, so a shift of under 0.1 eV means little. Searching 61 defects again, with three times the random moves, found a lower state at 7 of their 183 stable charges (4%).", "notes": ["F's own line isn't given, as this defect is the reference for F's other forms in this crystal.", "In our tests on a few gas molecules, the frozen core of this PAW file for Al put two Al 2p shifts a mean 0.15 eV (12%) off all-electron ΔSCF's in PySCF."], "lines": [{"line": "Al 2p", "atom": "Al3", "which": "the Al whose bonds the defect changes most, or one of several such, which is on or near a site of its own, 2.0 Å from the nearest part of the defect", "neighbours_in_r²SCAN": "5 O at 1.82 to 1.88 Å and 1 F at 2.02 Å", "Bader_charge_in_r²SCAN_e": 2.52, "against": "the line of Al in the perfect crystal", "shift_eV": {"r²SCAN": 0.41, "HSE06": 0.42, "PBEsol": 0.39}, "agreement_between_methods": "The three methods agree on the sign. They span 0.03 eV, or 7% of their mean size.", "parts_in_r²SCAN_eV": {"initial_state": 0.37, "screening": 0.04}, "alignment_and_images_included_in_r²SCAN_eV": 0.11, "reference_sites_in_r²SCAN": [{"neighbours": "6 O at 1.90 Å", "Bader_charge_e": 2.52}]}, {"line": "O 1s", "atom": "O18", "which": "of the O at and around the defect, the one with the largest initial-state shift, which is on or near a site of its own, 3.8 Å from the nearest part of the defect", "neighbours_in_r²SCAN": "2 Al at 1.82 to 1.89 Å and 4 La at 2.53 to 2.88 Å", "Bader_charge_in_r²SCAN_e": -1.57, "against": "the line of O in the perfect crystal", "shift_eV": {"r²SCAN": 0.35, "HSE06": 0.35, "PBEsol": 0.32}, "agreement_between_methods": "The three methods agree on the sign. They span 0.03 eV, or 9% of their mean size.", "parts_in_r²SCAN_eV": {"initial_state": 0.26, "screening": 0.09}, "alignment_and_images_included_in_r²SCAN_eV": 0.11, "reference_sites_in_r²SCAN": [{"neighbours": "2 Al at 1.90 Å and 4 La at 2.52 to 2.85 Å", "Bader_charge_e": -1.55}]}], "structure_in_r²SCAN": {"shape": "One F lies on a 6-fold site of O, with 2 Al at 2.02 Å and 2 La at 2.60 to 2.73 Å.", "largest_force_eV_per_Å": 0.02, "triplet_above_the_closed_shell_at_this_structure_and_k_point_eV": 4.63, "nearest_and_most_shifted_atoms": {"columns": "atom, x, y and z (Å from the defect's middle), Bader charge (e), and initial-state shift (eV; Al 2p, La 3d and O 1s) from its own site in the perfect crystal, or for one of the defect's own atoms from its reference", "rows": ["F1 0.000 0.000 0.000 -0.91 –", "Al2 -0.181 -1.629 -1.172 +2.52 +0.37", "Al3 -0.180 1.653 1.139 +2.52 +0.37", "La4 2.602 0.010 -0.016 +2.17 +0.24", "O5 -1.402 0.625 2.138 -1.56 +0.19", "O6 1.243 -0.878 -2.148 -1.56 +0.20", "O7 -1.404 -0.585 -2.153 -1.55 +0.19", "O8 1.244 0.925 2.134 -1.56 +0.19", "O9 -1.571 -2.136 -0.011 -1.56 +0.19", "O10 -1.570 2.138 -0.034 -1.55 +0.19", "O11 1.069 2.429 -0.033 -1.56 +0.19", "O12 1.069 -2.430 -0.015 -1.56 +0.19", "La13 -0.167 -1.579 2.226 +2.16 +0.14", "La14 -0.167 1.601 -2.252 +2.16 +0.13", "La15 -2.904 0.011 -0.015 +2.16 +0.07", "O16 2.353 -1.526 2.152 -1.55 +0.10", "O17 -0.350 -3.098 -2.236 -1.57 +0.26", "O18 -0.348 3.146 2.170 -1.57 +0.26"]}, "primitive_cell_Å": ["-2.6844 1.5498 4.3704", "-2.6844 -1.5498 -4.3704", "0.0000 -3.0997 4.3704"], "supercell_matrix": [[-1, 1, -1], [-1, 1, 3], [3, 1, -1]], "nearest_image_Å": 13.1}, "run_times": ["r²SCAN relaxation in VASP, with core levels and a triplet's single point (160 atoms): 1,099 s on 16 vCPUs (AMD EPYC).", "r²SCAN relaxation of the perfect cell in VASP, with core levels (160 atoms): 335 s on 16 vCPUs (Intel Xeon).", "r²SCAN single point in VASP, and its Bader charges in critic2, 2 runs (160 atoms): 338 to 562 s each on 16 vCPUs (AMD EPYC, Intel Xeon).", "r²SCAN single points without a core hole and with each, in VASP, from a semilocal warm-up, 3 runs (160 atoms): 584 to 1,113 s each on 16 vCPUs (AMD EPYC, Intel Xeon).", "HSE06 single point without a core hole, in VASP, from a semilocal warm-up, 2 runs (160 atoms): 1,939 to 2,048 s each on 16 vCPUs (AMD EPYC).", "HSE06 single point with a core hole, in VASP, from a semilocal warm-up, 4 runs (160 atoms): 1,308 to 2,111 s each on 16 vCPUs (AMD EPYC, Intel Xeon).", "PBEsol single points without a core hole and with each, in VASP, from a semilocal warm-up, 3 runs (160 atoms): 439 to 987 s each on 16 vCPUs (AMD EPYC).", "PBEsol single point without a core hole, in VASP, from a semilocal warm-up (160 atoms): 353 s on 16 vCPUs (AMD EPYC)."]}